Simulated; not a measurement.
{"formula": "C8H23Cl2N3V", "space_group": "Cc", "property": "band gap", "method": {"name": "HSE06, without phonons or spin–orbit coupling", "program": "dft", "known_error": "In our tests on 44 magnetic insulators of 3d metals, HSE06 missed the measured gap, mostly an edge of absorption, by 0.7 eV on average, and was usually too wide."}, "notes": ["Excitations within a partly filled d shell can absorb light far below this gap.", "Coordinates of k are in the reciprocal axes of the conventional cell.", "The remaining notes are on the crystal's structure and ground state.", "r²SCAN+rVV10 can choose the wrong magnetic order, or give one to a crystal that really has none."], "caution": "The crystal's structure or ground state is in some doubt; see the notes after the results.", "values": {"band_gap_eV": 4.25, "gap_type": "direct", "valence_top_at": "zone-boundary point k = (1, 0, 0)", "conduction_bottom_at": "zone-boundary point k = (1, 0, 0)", "least_direct_gap_eV": 4.25, "sizes_of_the_largest_moments_within_atomic_spheres_μB": {"V": 0.79, "N": 0.14}}, "structure": {"cell": {"a": 16.489, "b": 9.146, "c": 11.818, "beta": 127.44}, "sites": [["N", "4a", 0, 0.0994, 0], ["N", "4a", 0.1127, 0.1493, 0.489], ["N", "4a", 0.2415, 0.0653, 0.9745], ["H", "4a", -0.004, 0.4639, 0.4601], ["H", "4a", 0.0128, 0.3043, 0.5582], ["H", "4a", 0.0272, 0.0699, 0.1008], ["H", "4a", 0.0196, 0.2995, 0.2488], ["H", "4a", 0.0649, 0.3087, 0.0701], ["H", "4a", 0.075, 0.472, 0.327], ["H", "4a", 0.1528, 0.3238, 0.3471], ["H", "4a", 0.1865, 0.4966, 0.6006], ["H", "4a", 0.2065, 0.341, 0.7044], ["H", "4a", 0.1928, 0.2798, 0.8973], ["H", "4a", 0.2131, 0.026, 0.8758], ["H", "4a", 0.2631, 0.3501, 0.6165], ["H", "4a", 0.2971, 0.2662, 0.0824], ["H", "4a", 0.3179, 0.2373, 0.9537], ["H", "4a", 0.3202, 0.132, 0.5646], ["H", "4a", 0.3657, 0.0166, 0.1854], ["H", "4a", 0.3452, 0.4255, 0.4185], ["H", "4a", 0.37, 0.4438, 0.2923], ["H", "4a", 0.3938, 0.0092, 0.0619], ["H", "4a", 0.4062, 0.4142, 0.9173], ["H", "4a", 0.4342, 0.2012, 0.5006], ["H", "4a", 0.4369, 0.2012, 0.8691], ["H", "4a", 0.4662, 0.2084, 0.3827], ["V", "4a", 0.1188, 0.0288, 0.9877], ["C", "4a", 0.0055, 0.3455, 0.4656], ["C", "4a", 0.0863, 0.3536, 0.3414], ["C", "4a", 0.1002, 0.3053, 0.4764], ["C", "4a", 0.1951, 0.3777, 0.6079], ["C", "4a", 0.2635, 0.2221, 0.9768], ["C", "4a", 0.3365, 0.0151, 0.578], ["C", "4a", 0.3989, 0.4683, 0.401], ["C", "4a", 0.491, 0.2402, 0.4883], ["Cl", "4a", 0.0146, 0.1041, 0.7487], ["Cl", "4a", 0.2288, 0.1188, 0.2227]], "relaxed_in": "r²SCAN+rVV10", "starting_structure": "a measured one from the Crystallography Open Database"}, "ground_state": {"method": "r²SCAN+rVV10", "program": "dft", "energy_above_hull_meV_per_atom": 114, "band_gap_eV": 2.32, "magnetic_order": "ferromagnetic", "kind_of_order_is_decided_in_this_method": false}, "notes_on_the_results": {"notes": ["Both edges belong to the majority spin.", "The conduction bands are as low at a point near k = (0, 0.67, 0), to within 0.01 eV.", "The remaining notes are on the crystal's structure and ground state.", "Its volume ends 7% smaller than in the measured structure from which it began. The calculation leaves out thermal and zero-point expansion.", "The magnetic order is undecided, since the lowest states are too close to rank with confidence."]}, "run_times": {"this_property": ["HSE06 single point with band energies (74 atoms, 16 k-points, bands at 4 k-points, spin-polarised): 3.7 min on 32 vCPUs (Intel Xeon)."]}}